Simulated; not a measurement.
{"formula": "UPdIn", "space_group": "P-62m", "property": "Bader charges", "method": {"name": "r²SCAN, with Bader's analysis of the density", "program": "our DFT code", "known_error": "In our tests on over 100 crystals, our DFT code's and VASP's mean charges of an element differed by 0.01 e in the median, and by about 0.3 e at most, in perchlorates, where our DFT code's match a calculation with all the electrons."}, "notes": ["Sites are numbered by element in the order of the structure's list, and are given only where an element's atoms differ by 0.05 e or more.", "A Bader charge is not an oxidation state: in a salt it's usually smaller, and in an alloy it also counts how the atoms share the space.", "Our own script averages the atoms' charges, and gives any maximum of the density on a bond between two like atoms of a non-metal or metalloid to those atoms.", "Electrons between the atoms, as in an electride, count as an atom's unless the density has a maximum there.", "The values leave out spin–orbit coupling.", "The remaining notes are on the crystal's structure and ground state.", "A partly filled 5f shell has several states in r²SCAN, and a calculation can end in one that is up to 0.1 eV per atom above the lowest, with another gap and another ranking of the magnetic orders. In our tests, r²SCAN's volumes for metals with moments on uranium ran from 4% too small to 7% too large.", "DFT can miss strong correlation in the 5f bands of uranium, so the real states at the Fermi level may be quite different.", "r²SCAN can give a metal moments that are too large, or that the real one lacks, and can choose the wrong order."], "caution": "The crystal's structure or ground state is in some doubt; see the notes after the results.", "values": {"mean_charges_e": {"U": 1.4, "Pd": -1.27, "In": -0.13}, "charges_of_unlike_sites_e": {"Pd1": -1.11, "Pd2": -1.35}, "mean_basin_volumes_Å3": {"U": 22.9, "Pd": 22.8, "In": 21.8}}, "structure": {"cell": {"a": 7.533, "c": 4.12}, "sites": [["U", "3f", 0.4169, 0, 0], ["Pd", "1a", 0, 0, 0], ["Pd", "2d", "1/3", "2/3", 0.5], ["In", "3g", 0.7515, 0, 0.5]], "relaxed_in": "r²SCAN", "starting_structure": "a calculated one from the Materials Project"}, "ground_state": {"method": "r²SCAN", "program": "our DFT code", "energy_above_hull_meV_per_atom": 0, "magnetic_order": "antiferromagnetic"}, "notes_on_the_results": {"notes": ["The remaining notes are on the crystal's structure and ground state.", "The ground state's moments on uranium are the spins alone, without the orbital moments that spin–orbit coupling brings. The real moments on uranium, and their order, may be quite different, and in many such metals they vanish.", "In its magnetic order, a distortion shifts atoms by up to 0.01 Å, which is averaged out in the structure that is given.", "Spin–orbit coupling takes the ground state's density of states at the Fermi level from 0.73 to 0.88 per eV per atom. So large a change may come from a sharp peak, and is then unreliable."]}, "run_times": {"this_property": ["Our DFT code, r²SCAN single point with Bader charges (18 atoms, 240 k-points, spin-polarised): 3.7 min on 16 vCPUs (AMD EPYC)."]}}